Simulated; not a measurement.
{"formula": "MnPd4PtP", "space_group": "P4/mmm", "property": "electric field gradients and quadrupole couplings", "method": {"name": "r²SCAN", "program": "dft", "known_error": "In our tests on 74 crystals, none a known magnet or with a U, 83 quadrupole couplings lay typically 10% from the measured ones, but small ones can be far off, and in four salts with nearly degenerate d orbitals Fe's Mössbauer splittings were mostly 1.6 to 3 times too large."}, "notes": ["The gradients are for atoms at rest. Vzz is the tensor's principal value of largest size. A coupling is the size of eQVzz/h, for the isotope's tabulated quadrupole moment Q (Stone, IAEA, INDC(NDS)-0833, 2021).", "Spin–orbit coupling is left out, which can move the gradients at and beside Pt. In our tests it moved some heavy elements' by next to nothing, and Bi's in Bi₂Se₃ by over half.", "The gradients are those of the magnetic state, whose order, uneven filling of the orbitals or slight distortion can give a site a gradient or an asymmetry that the structure's symmetry forbids. Where it makes a site's atoms differ, the largest is given. An NQR line leaves out the hyperfine field of that order, which would split it.", "The remaining notes are on the crystal's structure and ground state.", "r²SCAN can give a metal moments that are too large, or that the real one lacks, and can choose the wrong order."], "caution": "Some of these results are doubtful; see the notes after them.", "values": {"sites": {"Mn": {"Vzz_1e21_V_per_m2": 0.73, "asymmetry": 0.0, "Vzz_axis": "along c", "isotope": "55Mn", "quadrupole_coupling_size_MHz": 5.82, "highest_NQR_line_MHz": 1.75}, "Pd": {"Vzz_1e21_V_per_m2": null}, "Pt": {"Vzz_1e21_V_per_m2": null}, "P": {"Vzz_1e21_V_per_m2": 1.0, "asymmetry": 0.0}}}, "structure": {"cell": {"a": 3.897, "c": 6.887}, "sites": [["Mn", "1a", 0, 0, 0], ["Pd", "4i", 0, 0.5, 0.2942], ["Pt", "1c", 0.5, 0.5, 0], ["P", "1d", 0.5, 0.5, 0.5]], "relaxed_in": "r²SCAN", "starting_structure": "a calculated one from the Open Quantum Materials Database"}, "ground_state": {"method": "r²SCAN", "program": "dft", "energy_above_hull_meV_per_atom": 0, "magnetic_order": "ferromagnetic"}, "notes_on_the_results": {"notes": ["In 10²¹ V/m², Vzz comes out as −0.92 (asymmetry 0.16) at Pd and −8.59 (asymmetry 0.00) at Pt. That isn't given as a value, since it's what is left of large parts that cancel, on which our codes have disagreed.", "By Löwdin's projections, Mn's d orbitals hold 5.41 electrons, and dxy + dx²−y² − (dxz + dyz)/2 − dz² is 0.00, with z along the axis of Vzz. These counts move charge from anions to cations, so they compare only between sites with like neighbours, and to about 0.03 electron. A positive imbalance makes Vzz more positive, but uneven p orbitals, which aren't counted, often outweigh it.", "At P, a coarser mesh of k-points may change the gradient by up to a quarter, or by 0.04 × 10²¹ V/m² where it is small."]}, "run_times": {"this_property": ["r²SCAN single point with electric field gradients, 2 runs (7 atoms, spin-polarised): 36 s (1,728 k-points) and 57 s (3,600 k-points) on 16 vCPUs (AMD EPYC).", "r²SCAN single point (7 atoms, 968 k-points, spin-polarised): 49 s on 4 vCPUs (AMD EPYC).", "Together these used 28 vCPU-minutes."]}}